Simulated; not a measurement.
{"material": "amorphous Mg₃₉Al₃₅Si₂₆ oxide", "nominal_atomic_percent": {"Al": 14.37, "Mg": 16.02, "O": 58.93, "Si": 10.68}, "how_its_cells_were_made": "The learned potential PET-MAD-S 1.6 cooled 6 melts of about 98 atoms (starting temperature 3500 to 4200 K) at 77 to 92 K/ps, with its pressure corrected to DFT's, to 45% of their starting temperature, and then to 300 K in a few ps. VASP, in r²SCAN+rVV10 without spin, then relaxed each glass's atoms and volume at 0 K. Springs kept the hot anions from pairing. So fast a quench leaves more disorder than a real glass has, and the composition may really crystallise or unmix.", "cells": 6, "density": {"method": "The volume that VASP's r²SCAN+rVV10 gave after the learned potential's quench.", "known_error": "It was 4% from the measured density (root mean square) in 45 oxide glasses and dense films.", "g_per_cm3": 2.91}, "thermal_conductivity": {"method": "Calculated by the harmonic theory of Allen and Feldman, in r²SCAN+rVV10 without spin, by our plane-wave PAW DFT code. That relaxed each cell's atoms again at its volume, to 0.003 eV/Å, and found its force constants by perturbation theory, at 500 eV and Γ. They were interpolated to 4×4×4 wavevectors, with the long-ranged forces of the Born charges. A mode's diffusivity sums its couplings to the others by the heat flux, and we gave that sum's delta function a Gaussian's standard deviation of 1.4 to 1.5 meV, which is four spacings of the lower half of the modes. The modes have Bose–Einstein statistics, and the structure is frozen at every temperature. Anharmonicity, the long free paths of sound waves, any electrons' heat and a film's interfaces are left out.", "known_error": "It usually reads low, and it failed its check on films. For about 55 bulk oxide glasses at room temperature, it gave a median 0.8 of the measured value, and 0.65 to 1.1 for eight in ten. About a quarter of those were measured as diffusivities, which we multiplied by our own heat capacities. For 19 oxide and nitride films the median was 0.8 too, but that range was 0.5 to 1.6, and it predicted the changes between one laboratory's films no better than assuming none. In–Zn and In–Ga–Zn oxides read 0.45 to 0.75, and no oxide of Hf or Zr could be checked. Other temperatures are nearly unchecked, and the cold values can be much lower still, as Si₃N₄'s was at 100 K.", "numerical_tests": "In tests on three to fourteen oxide cells each, other k-points, a higher cutoff or HSE06 moved the value at 300 K by under 2%. Twice the atoms moved Al₂O₃'s by 2%, and SiO₂'s by −1 ± 8%. VASP's force constants, with our own sum, agreed within 3% in two cells.", "at_300_k_w_per_m_k": 1.26, "its_standard_error_over_the_cells": 0.03, "by_cell_at_300_k_w_per_m_k": {"1": 1.33, "2": 1.25, "3": 1.16, "4": 1.23, "5": 1.32, "6": 1.29}, "thermal_diffusivity_at_300_k_mm2_per_s": 0.537, "by_temperature_w_per_m_k": {"100 K": 0.547, "150 K": 0.825, "200 K": 1.02, "250 K": 1.16, "300 K": 1.26, "400 K": 1.39, "500 K": 1.46, "600 K": 1.51}}, "minimum_thermal_conductivity": {"method": "Cahill and Pohl's formula, for comparison, with the speeds of sound from Voigt's averages of VASP's r²SCAN+rVV10 elastic constants. For those a learned potential proposed how the ions follow a strain.", "known_error": "For about 75 oxides and nitrides, the value at 300 K was a median 1.0 times the measured one, and 0.7 to 1.6 for eight in ten. Such cells' Young's moduli average about a fifth under the measured ones, so the speeds are probably a tenth low.", "longitudinal_and_transverse_speeds_km_per_s": [7.12, 3.95], "at_300_k_w_per_m_k": 1.3, "at_high_temperature_w_per_m_k": 1.6}, "thermodynamics": {"method": "Our harmonic sums over the same r²SCAN+rVV10 modes of our DFT code, at constant volume.", "known_error": "They weren't checked against measurements. They leave out anharmonicity, expansion, the glass transition and the configurational entropy.", "heat_capacity_j_per_g_k": {"100 K": 0.258, "150 K": 0.437, "200 K": 0.589, "250 K": 0.711, "300 K": 0.808, "400 K": 0.943, "500 K": 1.03, "600 K": 1.08}, "vibrational_entropy_at_300_k_j_per_k_and_mole_of_atoms": 14.4, "zero_point_energy_mev_per_atom": 89.6}, "vibrations": {"method": "Our sums over the same harmonic r²SCAN+rVV10 modes and Allen–Feldman diffusivities of our DFT code, with the cells pooled. A participation ratio is 1 where all atoms share a mode's energy equally.", "known_error": "They weren't checked against measurements. In four cells of various glasses, VASP's wavenumbers agreed within about 5 cm⁻¹ (root mean square). So small a cell describes the lowest band poorly, and overstates a localised mode's participation ratio.", "columns": ["per cent of the modes", "their mean diffusivity in mm²/s", "per cent of the conductivity at 300 K", "their mean participation ratio at Γ", "per cent of the infrared intensity at Γ, by the Born charges of every cell"], "by_wavenumber_per_cm": {"0 to 100": [3.3, 1.147, 10.7, 0.4, 0.4], "100 to 200": [12.3, 0.74, 24.8, 0.49, 2.4], "200 to 300": [15.3, 0.626, 24.3, 0.47, 5.1], "300 to 400": [14.7, 0.538, 18.0, 0.48, 9.1], "400 to 500": [12.9, 0.428, 10.9, 0.48, 12.1], "500 to 600": [11.0, 0.32, 5.8, 0.4, 12.5], "600 to 700": [8.2, 0.256, 2.8, 0.31, 10.9], "700 to 800": [6.0, 0.167, 1.1, 0.19, 10.3], "800 to 900": [5.7, 0.153, 0.7, 0.13, 14.5], "900 to 1000": [6.1, 0.188, 0.7, 0.14, 11.9], "1000 to 1100": [3.3, 0.163, 0.3, 0.09, 7.4], "1100 to 1200": [1.3, 0.136, 0.1, 0.04, 3.4]}}, "dielectric_response": {"method": "Perturbation theory in r²SCAN+rVV10 by our DFT code, on a shifted 2×2×2 mesh, with the ions' part from the harmonic modes at Γ. One soft mode can dominate that part in a cell, so these are medians over every cell.", "known_error": "These weren't themselves checked against measurements. In 356 oxide cells both constants were a median 2% above those of a method in VASP, whose static constant erred by about 25% against measured oxides. That one was 1.6 to 1.8 times too high for five of nine films with much La or Zr, and only 0.4 to 0.6 of the four highest measured constants, those of Nb₂O₅, SrTa₂O₆, LaLuO₃ and a bismuth borate.", "electronic_dielectric_constant": 2.66, "static_dielectric_constant": 7.65, "mean_born_charges_e": {"Al": 2.67, "Mg": 2.03, "O": -1.75, "Si": 3.05}}, "run_times": ["r²SCAN+rVV10 relaxation, perturbation theory with a field and Allen–Feldman sums in our DFT code, 6 runs (95 to 100 atoms): 386 to 475 s each on 16 vCPUs (AMD EPYC)."]}